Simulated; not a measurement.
{"formula": "ZnSnAsP", "space_group": "I2_12_12_1", "property": "point defect", "of": {"defect": "As on P's site"}, "method": {"name": "DD-RSH-CAM supercell at one k-point, with the atoms held where r²SCAN left them after a search in PBEsol, and corrected for its size", "program": "VASP 6.6.1, with our DFT code for the band gap and the permittivities, and pydefect 0.10.1 for the correction", "known_error": "This sort of defect wasn't checked systematically, but donors' levels deeper than 0.1 eV were 0.4 eV from measured ones on average, and anion vacancies' 0.2 eV."}, "notes": ["Charges from +2 to −2 were calculated, in a supercell of 48 atoms whose images lie 10.8 Å apart. There, at one mean-value k-point, away from Γ, VASP relaxed 17 defect structures with PBEsol, and then, with r²SCAN, the best at each charge that the defect held. A relaxation stops, often at its first step in the second functional, once it is predicted to gain under 4 meV more in the first or 8 meV in the second, and that gain is counted. One that runs out of steps may have up to 50 meV left. The size correction (after Kumagai and Oba) uses a static permittivity of 14.1 to 14.3 by axis.", "An electron that might trap itself beside it wasn't sought. Only the nearest neighbours are listed, so longer bonds may be left out."], "structure": {"cell": {"a": 5.737, "b": 5.766, "c": 11.557}, "sites": [["Zn", "4c", 0, 0.25, 0.1164], ["Sn", "4c", 0, 0.25, 0.6236], ["As", "4a", 0.779, 0, 0.25], ["P", "4b", 0.25, 0.0169, 0]], "relaxed_in": "r²SCAN", "starting_structure": "a calculated one, made by putting other elements into a structure from the Materials Project or the Crystallography Open Database and relaxing it with the learned potential PET-OMat"}, "values": {"host_band_gap_eV": 1.22, "stable_charges": [0], "transition_levels": []}, "ground_state": {"method": "r²SCAN", "program": "our DFT code", "energy_above_hull_meV_per_atom": 5, "magnetic_order": "none"}, "notes_on_the_results": {"notes": ["VASP then ran DD-RSH-CAM on one of the defect's structures and on the perfect cell, with the atoms held. Those are the states that were stable in r²SCAN or might become so, and the hybrid hasn't tested any other charge. The valence-band top is the perfect cell's highest level, moved by r²SCAN's step from its k-point to the true top, and the gap of 1.2 eV is DD-RSH-CAM's by our DFT code. These values leave out spin–orbit coupling, which narrows the ground state's gap by 0.06 eV. DD-RSH-CAM's share of exact exchange falls from 100% at short range to 8% at long range, which is the inverse of the crystal's electronic permittivity, and is half way between at 0.4 Å.", "The defect is neutral at every Fermi level, with no level found in the gap. No positive state was found to be stable in the gap. No negative state was found to be stable in the gap.", "Counting from the valence-band top, the study from r²SCAN's energies, in HSE06's gap of 1.1 eV, has no level in the gap.", "At a charge of 0, it has 2 Zn at 2.46 Å and 2 Sn at 2.61 Å, where P had 2 Zn at 2.38 Å and 2 Sn at 2.54 Å.", "The remaining notes are on the crystal's structure and ground state.", "At its size, the gap in r²SCAN is typically 20 to 40% too narrow, by our tests, and can be under half the real one."]}, "run_times": {"this_property": ["Our DFT code, r²SCAN DFPT permittivity and Born charges with their ground state (8 atoms, 200 k-points, further k-points of its own for the field's response): 98 s on 16 vCPUs (AMD EPYC).", "Our DFT code, RPA@r²SCAN dielectric matrix at one q-point with its ground state (8 atoms, 4 k-points, 797 empty bands, 150 eV screening cutoff): 15 s on 16 vCPUs (AMD EPYC).", "Our DFT code, DD-RSH-CAM single point (8 atoms, 75 k-points): 64 s on 16 vCPUs (AMD EPYC).", "Our DFT code, DD-RSH-CAM's screened stand-in single point with band energies (8 atoms, 75 k-points, bands at 1 k-point): 81 s on 16 vCPUs (AMD EPYC).", "Our DFT code, r²SCAN single point (8 atoms, 48 k-points): 7 s on 4 vCPUs (AMD EPYC).", "Our DFT code, HSE06 single point with band energies (8 atoms, 75 k-points, bands at 1 k-point): 56 s on 16 vCPUs (AMD EPYC).", "Our DFT code, r²SCAN single point with band energies (8 atoms, 5×5×5 k-mesh, bands at 4 k-points): 12 s on 4 vCPUs (AMD EPYC).", "Our DFT code, r²SCAN DFPT Γ-point phonons, permittivity and Born charges with their ground state (8 atoms, 200 k-points, further k-points of its own for the field's response): 6.9 min on 16 vCPUs (AMD EPYC).", "pydefect, finite-size charge corrections, 14 runs: 2 to 8 s each on 4 vCPUs, summing to 63 s.", "Its runs, timed or not, include those on the perfect crystal, and the semilocal search for the defect's structures."]}}